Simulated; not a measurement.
{"formula": "TlCoCl3", "space_group": "Pbca", "property": "effective masses", "method": {"name": "r²SCAN+U without spin–orbit coupling or phonons, as the bare bands' conductivity masses, averaged over each edge's carriers at 300 K", "program": "The DFT code and BoltzTraP2 26.3.1"}, "notes": ["A carrier's mass is the harmonic mean over directions.", "The distance to the next band is the least at one k-point, among the states within 0.1 eV of the edge.", "The moments are held in their order, which a real crystal may have lost at 300 K. Another order, even of nearly the same energy, can halve or double a heavy mass.", "Values are capped at 50 mₑ. A heavier mass is only rough, and the interpolation's noise can make it far too light.", "These masses can depend strongly on the U, and with the same U two codes differed by a quarter in one of our tests. Real carriers in such a crystal may hop as small polarons, which are left out.", "Coordinates of k are in the reciprocal axes of the conventional cell.", "The remaining notes are on the crystal's structure and ground state.", "In our tests on five chlorides and bromides, the gap in r²SCAN with a U was up to 1.5 eV too narrow.", "r²SCAN+U can choose the wrong magnetic order, or give one to a crystal that really has none."], "caution": "Some of these results are doubtful; see the notes after them.", "values": {"electron_mass_mₑ": 42, "electron_masses_by_direction_mₑ": {"along b": 30, "along a": 33, "along c": "over 50"}, "electron_density_of_states_mass_mₑ": 22, "effective_density_of_conduction_states_at_300_K_per_cm3": 2.6e+21, "conduction_bottom_at": "near k = (0.31, 0, 0)", "distance_to_the_next_conduction_band_of_its_spin_eV": 0.0, "hole_mass_mₑ": 3.8, "hole_masses_by_direction_mₑ": {"along b": 2.1, "along a": 4.3, "along c": 14}, "hole_density_of_states_mass_mₑ": 6.8, "effective_density_of_valence_states_at_300_K_per_cm3": 4.5e+20, "valence_top_at": "near k = (0.07, 0.17, 0.5)", "distance_to_the_next_valence_band_of_its_spin_eV": 0.0}, "structure": {"cell": {"a": 6.058, "b": 13.745, "c": 11.994}, "sites": [["Tl", "8c", 0.2437, 0.1272, 0.0823], ["Co", "8c", 0.0647, 0.6227, 0.7497], ["Cl", "8c", 0.1828, 0.0009, 0.8285], ["Cl", "8c", 0.1832, 0.1223, 0.5888], ["Cl", "8c", 0.1835, 0.2452, 0.8279]], "relaxed_in": "r²SCAN+U (U = 2.3 eV on Co)", "starting_structure": "a calculated one from the Materials Project"}, "ground_state": {"method": "r²SCAN+U", "program": "dft", "energy_above_hull_meV_per_atom": 0, "magnetic_order": "antiferromagnetic"}, "notes_on_the_results": {"notes": ["Electrons, whose edge lies at a point near k = (0.31, 0, 0): 30.0 mₑ along b, 32.7 along a and 130 along c, with a harmonic mean of 41.9. Their density-of-states mass, with all bands and valleys, is 22.1 mₑ. At the edge's own wavevector, the next band of its spin lies 0.03 eV higher. Among the states within 0.1 eV of the edge, that vertical distance falls to zero."], "on_the_method": {"known_error": "We have no test on magnets or on bands as narrow as its electrons' and holes', whose masses depend strongly on the functional and the U, and whose real carriers often hop as small polarons."}}, "run_times": {"this_property": ["r²SCAN+U single point with band energies, 10 runs (40 atoms, 40 k-points, spin-polarised): from 43 s (bands at 1 k-point) to 4.0 min (bands at 160 k-points) on 16 vCPUs (AMD EPYC), summing to 26 min.", "BoltzTraP2, band interpolation and Boltzmann transport (40 atoms, 34 bands, 404 irreducible k-points): 20 s on 4 vCPUs (AMD EPYC).", "Together these used 7.0 vCPU-hours."]}}